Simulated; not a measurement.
{"formula": "Ca2RhTiO6", "space_group": "P2_1/c", "property": "lattice thermal conductivity", "of": {"temperature_K": 600}, "method": {"name": "the phonons' Boltzmann equation with three-phonon, four-phonon and isotope scattering but none by electrons or spins, and wave-like tunnelling between branches, on forces from r²SCAN", "program": "The DFT code, phono3py 4.13 and FourPhonon 1.3, with our own scripts for the force constants", "known_error": "In our test on six metals, against the lattice's part in published calculations that have the electrons' scattering, three came within 15% and three were about 2 to 4 times too high, and four carbides and nitrides that we checked for their high values were 4 to 9 times too high."}, "notes": ["The crystal is taken as perfectly ordered, and any mixing of its elements on one kind of site, as in a solid solution, would usually lower the conductivity, and greatly if their masses differ widely.", "The conductivity is a mean over directions, for the perfect lattice as it is at 0 K, whether or not that survives to this temperature.", "The force constants were fitted to the forces in 70 randomly displaced supercells, without the long-range forces of Born charges, which need a gap.", "The forces are those of the ferromagnetic state that was calculated, at 0 K. Heat that the spins carry is left out, and so is their scattering of phonons. That scattering would lower the lattice's part, above all where the spins are disordered.", "In r²SCAN the crystal has no gap, or one of under 0.1 eV. Heat that electrons carry, which is most of a good metal's, is left out, and so is their scattering of phonons. In our test, InAs, InSb and black phosphorus, whose calculated gaps are under 0.1 eV, came within 13% of their measured conductivities. Cu, TiC and θ-TaN came within 15% of the lattice's part in published calculations that have that scattering, but W was 4 times as high. Al was about 2 to 3.5 times as high as published even without it. TiN, HfN, TaC and NbC, which were checked for their high values, were 4 to 9 times as high as published lattice parts.", "The strongest bonds set the cubic forces' share, which says little of a loosely held atom.", "The carriers' medians are weighted by the heat that each mode carries, and that of the free path needn't be the product of the other two. These medians follow whichever modes still carry the heat, so more scattering can raise them.", "Branches are counted from the lowest at each wavevector.", "The phonons' mesh has 315 wavevectors, and a listed mode's share of the heat is that of all its equivalent wavevectors together. The modes nearest Γ also stand for the longer waves that the mesh misses, so their shares, and those of the lowest frequencies, depend on the mesh.", "Tunnelling between branches is in the conductivity, and is left out of the shares of the heat and of the medians.", "An element's sites are numbered in the order in which the structure lists them.", "The heat capacity and the diffusivity too are the vibrations' alone.", "The supercells' electrons are smeared by 0.2 eV, which weakens any anomaly that comes from the Fermi surface.", "Wavevectors q are in the reciprocal axes of the conventional cell.", "The remaining notes are on the crystal's structure and ground state.", "Without a U, r²SCAN can turn an insulating oxide or halide with moments into a metal.", "r²SCAN can give a metal moments that are too large, or that the real one lacks, and can choose the wrong order."], "caution": "Some of these results are doubtful; see the notes after them.", "values": {"conductivity_W_per_m_K": 3.4, "conductivity_by_axis_W_per_m_K": {"a": 3.1, "b": 3.2, "c": 3.5}, "principal_conductivities_W_per_m_K": [3.1, 3.2, 3.8], "isotopically_pure_conductivity_W_per_m_K": 3.4, "conductivity_in_100_nm_grains_W_per_m_K": 2.9, "conductivity_by_axis_within_one_100_nm_grain_W_per_m_K": {"a": 2.7, "b": 2.8, "c": 3.0}, "frequency_below_which_heat_is_carried_in_100_nm_grains_cm-1": {"50%": 94, "90%": 214}, "percent_of_heat_by_the_lowest_three_branches_in_100_nm_grains": 71, "lattice_thermal_diffusivity_mm2_per_s": 0.97, "isochoric_heat_capacity_MJ_per_m3_K": 3.47, "heat_carriers": {"median_free_path_nm": 17, "median_speed_km_per_s": 4.0, "median_lifetime_ps": 3.1, "percent_of_heat_capacity_that_carries_half_the_heat": 0.45}, "frequency_below_which_heat_is_carried_cm-1": {"50%": 83, "90%": 203}, "percent_of_heat_by_frequency_cm-1": {"0 to 50": 16, "50 to 100": 49, "100 to 150": 18, "150 to 200": 6, "200 to 250": 5, "250 to 300": 2, "over 300": 4}, "percent_of_heat_by_branch": {"1": 25, "2": 23, "3": 28, "4": 4, "5": 3, "6": 1, "7 to 60": 17}, "modes_that_carry_the_most_heat": [{"branch": 3, "at": "q = (1/9, 0, 0)", "equivalent_wavevectors": 2, "frequency_cm-1": 65, "speed_km_per_s": 7.6, "lifetime_ps": 10.0, "percent_of_heat": 4.7}, {"branch": 3, "at": "q = (1/9, 0, −1/5)", "equivalent_wavevectors": 2, "frequency_cm-1": 60, "speed_km_per_s": 7.4, "lifetime_ps": 10, "percent_of_heat": 4.3}, {"branch": 3, "at": "q = (0, 1/7, 1/5)", "equivalent_wavevectors": 4, "frequency_cm-1": 99, "speed_km_per_s": 7.7, "lifetime_ps": 4.5, "percent_of_heat": 3.9}, {"branch": 3, "at": "q = (0, 1/7, 0)", "equivalent_wavevectors": 2, "frequency_cm-1": 67, "speed_km_per_s": 7.4, "lifetime_ps": 6.3, "percent_of_heat": 3.3}, {"branch": 3, "at": "q = (1/9, 1/7, −1/5)", "equivalent_wavevectors": 4, "frequency_cm-1": 94, "speed_km_per_s": 7.4, "lifetime_ps": 3.1, "percent_of_heat": 2.5}, {"branch": 1, "at": "q = (0, 0, 1/5)", "equivalent_wavevectors": 2, "frequency_cm-1": 39, "speed_km_per_s": 4.3, "lifetime_ps": 16, "percent_of_heat": 2.4}, {"branch": 3, "at": "q = (0, 0, 1/5)", "equivalent_wavevectors": 2, "frequency_cm-1": 72, "speed_km_per_s": 7.8, "lifetime_ps": 4.9, "percent_of_heat": 2.4}, {"branch": 3, "at": "q = (1/9, 1/7, 0)", "equivalent_wavevectors": 4, "frequency_cm-1": 94, "speed_km_per_s": 7.2, "lifetime_ps": 2.9, "percent_of_heat": 2.2}], "heat_capacity_weighted_anharmonic_linewidth_percent_of_frequency": 5.8, "cubic_forces_at_classical_thermal_displacements_percent_of_harmonic": 22, "four_phonon_percent_of_heat_carrying_phonons_scattering": 12, "tunnelling_percent_of_conductivity": 25}, "structure": {"cell": {"a": 5.36, "b": 5.476, "c": 9.315, "beta": 125.03}, "sites": [["Ca", "4e", 0.2388, 0.0488, 0.7497], ["Rh", "2a", 0, 0, 0], ["Ti", "2d", 0.5, 0, 0.5], ["O", "4e", 0.1645, 0.2045, 0.458], ["O", "4e", 0.2542, 0.7101, 0.4564], ["O", "4e", 0.334, 0.0206, 0.2524]], "relaxed_in": "r²SCAN", "starting_structure": "a calculated one from the Alexandria database"}, "ground_state": {"method": "r²SCAN", "program": "dft", "energy_above_hull_meV_per_atom": 22, "magnetic_order": "ferromagnetic"}, "notes_on_the_results": {"notes": ["The direction of the lowest principal value lies 6° from a.", "The conductivity would be 11% higher without four-phonon scattering, and unchanged in the relaxation-time approximation.", "Our own correction for the longest sound waves, which phono3py's mesh samples poorly, gives 14% of the conductivity.", "The grains' walls are taken to scatter every phonon. The conductivity in grains includes 0.86 W/(m K) of tunnelling, which was calculated again with the walls' scattering added to the modes' widths. The values by axis within one grain include tunnelling.", "Tunnelling isn't calculated again for the mean values without four-phonon scattering and with one isotope of each element, but is held at 0.85 W/(m K).", "By the fitted force constants, the lowest optical mode at Γ is 122 cm⁻¹, with 36% of its kinetic energy on Ca, 28% on Rh, 24% on O (13% on O2 and 11% on O1) and 12% on Ti; and the lowest mode of the waves that double the cell, at q = (0, 0, 1/2), is 88 cm⁻¹, moving the atoms mostly along a, with 31% of its kinetic energy on Rh, 28% on O (11% on O2), 25% on Ca and 16% on Ti. A mode can be low because its atoms are heavy, so these shares needn't show which atom is held most loosely.", "At 600 K its phonons are strongly damped. Heat then also shifts their frequencies, which is left out, and can change the value by a third or more.", "A separate calculation of its harmonic spectrum, by frozen waves, found no imaginary mode at its own wavevectors.", "The remaining notes are on the crystal's structure and ground state.", "The ground state leaves out spin–orbit coupling, which is strong on Rh, and can change or remove the moments, and with them the order and any gap."]}, "run_times": {"this_property": ["Drawing of randomly displaced supercells: 2 s on 4 vCPUs (AMD EPYC).", "r²SCAN single point, 74 runs (spin-polarised): from 62 s (60 atoms, 30 k-points) to 8.5 min (100 atoms, 48 k-points) on 16 vCPUs, summing to 3.6 h.", "phono3py and FourPhonon, phonon Boltzmann transport with three-phonon scattering and randomly sampled four-phonon processes, after a fit of force constants to given forces (20 atoms, 315 three-phonon q-points): 6.5 min on 16 vCPUs (AMD EPYC).", "Together these used 59 vCPU-hours."]}}